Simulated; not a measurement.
{"formula": "C22H36N2O8S2", "space_group": "P-1", "property": "effective masses", "method": {"name": "r²SCAN+rVV10 without spin–orbit coupling or phonons, as the bare bands' conductivity masses, averaged over each edge's carriers at 300 K", "program": "The DFT code and BoltzTraP2 26.3.1"}, "notes": ["A carrier's mass is the harmonic mean over directions.", "The distance to the next band is the least at one k-point, among the states within 0.1 eV of the edge.", "A density-of-states mass gives the effective density of states at 300 K, and can lie under the conductivity mass where a band isn't parabolic.", "Values are capped at 50 mₑ. A heavier mass is only rough, and the interpolation's noise can make it far too light.", "Coordinates of k are in the reciprocal axes of the conventional cell.", "The remaining notes are on the crystal's structure and ground state.", "In a crystal of molecules, the gap in r²SCAN+rVV10 was typically 35 to 45% narrower than by G₀W₀ in our tests."], "values": {"electron_mass_mₑ": 5.1, "electron_masses_by_direction_mₑ": {"at 3° from a": 2.0, "at 6° from the normal to the ac plane": 9.8, "normal to the ab plane": "over 50"}, "electron_density_of_states_mass_mₑ": 4.9, "effective_density_of_conduction_states_at_300_K_per_cm3": 2.7e+20, "conduction_bottom_at": "zone-boundary point k = (0.5, −0.5, 0)", "distance_to_the_next_conduction_band_eV": 0.78, "hole_mass_mₑ": 14, "hole_masses_by_direction_mₑ": {"at 21° from the normal to the bc plane": 7.5, "at 19° from b": 12, "normal to the ab plane": "over 50"}, "hole_density_of_states_mass_mₑ": 7.7, "effective_density_of_valence_states_at_300_K_per_cm3": 5.4e+20, "valence_top_at": "zone-boundary point k = (0.5, −0.5, 0)", "distance_to_the_next_valence_band_eV": 0.01}, "structure": {"cell": {"a": 5.644, "b": 8.365, "c": 13.565, "alpha": 93.09, "beta": 97.56, "gamma": 106.95}, "sites": [["C", "2i", 0.0257, 0.1677, 0.1037], ["C", "2i", -0.0089, 0.1882, 0.5858], ["C", "2i", 0.0772, 0.0386, 0.0485], ["C", "2i", 0.1437, 0.707, 0.3629], ["C", "2i", 0.1725, 0.2426, 0.1939], ["C", "2i", 0.1635, 0.1268, 0.6595], ["C", "2i", 0.2816, 0.9858, 0.0882], ["C", "2i", 0.2852, 0.4803, 0.9305], ["C", "2i", 0.3744, 0.1887, 0.231], ["C", "2i", 0.4287, 0.0597, 0.1783], ["C", "2i", 0.4612, 0.3758, 0.9216], ["H", "2i", -0.0099, 0.4026, 0.6818], ["H", "2i", 0.0287, 0.3144, 0.4561], ["H", "2i", 0.1283, 0.3405, 0.2363], ["H", "2i", 0.1473, 0.9172, 0.4602], ["H", "2i", 0.0535, 0.0483, 0.7092], ["H", "2i", 0.131, 0.788, 0.9231], ["H", "2i", 0.1323, 0.4145, 0.97], ["H", "2i", 0.259, 0.7837, 0.314], ["H", "2i", 0.2525, 0.2263, 0.4846], ["H", "2i", 0.2668, 0.6632, 0.4165], ["H", "2i", 0.206, 0.5032, 0.8565], ["H", "2i", 0.2656, 0.4006, 0.5527], ["H", "2i", 0.2622, 0.0526, 0.6221], ["H", "2i", 0.3033, 0.2339, 0.7043], ["H", "2i", 0.3289, 0.8866, 0.0482], ["H", "2i", 0.3559, 0.2487, 0.8885], ["H", "2i", 0.3986, 0.5662, 0.1254], ["H", "2i", 0.4126, 0.981, 0.7926], ["O", "2i", 0.1876, 0.7033, 0.658], ["O", "2i", 0.4164, 0.6409, 0.9825], ["O", "2i", 0.4565, 0.1476, 0.4187], ["O", "2i", 0.4944, 0.4307, 0.3734], ["N", "2i", 0.1433, 0.2898, 0.5157], ["S", "2i", 0.4516, 0.727, 0.6502]], "relaxed_in": "r²SCAN+rVV10", "starting_structure": "a measured one from the Crystallography Open Database"}, "ground_state": {"method": "r²SCAN+rVV10", "program": "dft", "energy_above_hull_meV_per_atom": 142, "magnetic_order": "none"}, "notes_on_the_results": {"notes": ["Electrons, whose edge lies at the zone-boundary point k = (0.5, −0.5, 0): 2.05 mₑ at 3° from a, 9.83 at 6° from the normal to the ac plane and 300 normal to the ab plane, with a harmonic mean of 5.07. Their density-of-states mass, with all bands and valleys, is 4.89 mₑ. At the edge's own wavevector, the next band lies 0.84 eV higher. Among the states within 0.1 eV of the edge, that vertical distance falls to about 0.78 eV.", "Holes, whose edge lies at the zone-boundary point k = (0.5, −0.5, 0): 7.54 mₑ at 21° from the normal to the bc plane, 12.3 at 19° from b and 1100 normal to the ab plane, with a harmonic mean of 14.0. Their density-of-states mass, with all bands and valleys, is 7.74 mₑ. At the edge's own wavevector, the next band lies 0.13 eV lower. Among the states within 0.1 eV of the edge, that vertical distance falls to about 0.01 eV.", "The remaining notes are on the crystal's structure and ground state.", "Its volume ends 9% smaller and its cell's c ends 6% shorter than in the measured structure from which it began. The calculation leaves out thermal and zero-point expansion."], "on_the_method": {"known_error": "We have no test on crystals of molecules or on bands as narrow as its electrons' and holes', whose masses depend strongly on the functional, and whose real carriers often hop as small polarons."}}, "run_times": {"this_property": ["r²SCAN+rVV10 single point with band energies, 5 runs (70 atoms, 16 k-points): from 5 s (bands at 1 k-point) to 48 s (bands at 320 k-points) on 16 vCPUs, summing to 2.2 min.", "BoltzTraP2, band interpolation and Boltzmann transport (70 atoms, 3 bands, 191 irreducible k-points): 2 s on 4 vCPUs (Intel Xeon).", "Together these used 36 vCPU-minutes."]}}